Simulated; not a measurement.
{"formula": "Pd3Pt3In2", "space_group": "Pmmm", "property": "electric field gradients and quadrupole couplings", "method": {"name": "r²SCAN", "program": "our DFT code", "known_error": "These runs use's own PAW data, which differ from the ground state's."}, "notes": ["The gradients are for atoms at rest. Vzz is the tensor's principal value of largest size. A coupling is the size of eQVzz/h, for the isotope's tabulated quadrupole moment Q (Stone, IAEA, INDC(NDS)-0833, 2021). A site's number counts its element's sites in the structure's order.", "Spin–orbit coupling is left out, which can move the gradients at and beside Pt and In. In our tests it moved some heavy elements' by next to nothing, and Bi's in Bi₂Se₃ by over half."], "caution": "Some of these results are doubtful; see the notes after them.", "values": {"sites": {"Pd1": {"Vzz_1e21_V_per_m2": -4.03, "asymmetry": 0.46, "isotope": "105Pd", "quadrupole_coupling_size_MHz": 64.3, "highest_NQR_line_MHz": 18.6}, "Pd2": {"Vzz_1e21_V_per_m2": -4.35, "asymmetry": 0.41, "isotope": "105Pd", "quadrupole_coupling_size_MHz": 69.4, "highest_NQR_line_MHz": 20.2}, "Pt1": {"Vzz_1e21_V_per_m2": -10.5, "asymmetry": 0.28, "Vzz_axis": "along b"}, "Pt2": {"Vzz_1e21_V_per_m2": -7.6, "asymmetry": 0.22, "Vzz_axis": "along a"}, "Pt3": {"Vzz_1e21_V_per_m2": -9.87, "asymmetry": 0.13, "Vzz_axis": "along a"}, "In": {"Vzz_1e21_V_per_m2": -1.02, "asymmetry": 0.88, "isotope": "115In", "quadrupole_coupling_size_MHz": 19.0, "highest_NQR_line_MHz": 2.95}}}, "structure": {"cell": {"a": 3.957, "b": 4.009, "c": 8.109}, "sites": [["Pd", "1a", 0, 0, 0], ["Pd", "2r", 0, 0.5, 0.2503], ["Pt", "1c", 0, 0, 0.5], ["Pt", "1f", 0.5, 0.5, 0], ["Pt", "1h", 0.5, 0.5, 0.5], ["In", "2s", 0.5, 0, 0.2482]], "relaxed_in": "r²SCAN", "starting_structure": "a calculated one from the Alexandria database"}, "ground_state": {"method": "r²SCAN", "program": "our DFT code", "energy_above_hull_meV_per_atom": 11, "magnetic_order": "none"}, "notes_on_the_results": {"notes": ["By Löwdin's projections in our DFT code, Pt1's d orbitals hold 9.06 electrons, and dxy + dx²−y² − (dxz + dyz)/2 − dz² is +0.02, with z along the axis of Vzz; Pt2's d orbitals hold 9.09 electrons, and dxy + dx²−y² − (dxz + dyz)/2 − dz² is 0.00, with z along the axis of Vzz; Pt3's d orbitals hold 9.05 electrons, and dxy + dx²−y² − (dxz + dyz)/2 − dz² is +0.03, with z along the axis of Vzz. These counts move charge from anions to cations, so they compare only between sites with like neighbours, and to about 0.03 electron. A positive imbalance makes Vzz more positive, but uneven p orbitals, which aren't counted, often outweigh it.", "The gradient at Pd1, Pd2, Pt1, Pt2 and Pt3 is what is left of large parts that cancel. In our repeats of gradients over 0.3 × 10²¹ V/m² that passed our other checks, our DFT code's and VASP's sizes differed by over a quarter at 3 of 36 sites of Pd.", "At Pd1, Pd2 and In, a coarser mesh of k-points may change the gradient by up to a quarter, or by 0.04 × 10²¹ V/m² where it is small.", "We haven't compared a gradient at Pt1, Pt2 and Pt3 with measurement, so the known error doesn't cover it.", "Where the asymmetry is near 1, Vzz's sign and axis say little."]}, "run_times": {"this_property": ["Our DFT code, r²SCAN single point with electric field gradients (8 atoms, 3,150 k-points): 1.9 min on 4 vCPUs (Intel Xeon).", "Our DFT code, r²SCAN single point with electric field gradients on a coarser k-mesh as a check (8 atoms, 1,440 k-points): 45 s on 4 vCPUs (Intel Xeon).", "Our DFT code, r²SCAN single point (8 atoms, 648 k-points): 36 s on 4 vCPUs (AMD EPYC).", "Together these used 13 vCPU-minutes."]}}